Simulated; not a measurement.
{"formula": "CsPu2Cl11", "space_group": "Ibam", "property": "magnetic ground state among collinear orders", "method": {"name": "r²SCAN+U (U = 1 eV on Pu)", "program": "dft", "known_error": "Our tests don't give its error for the magnetic order of a compound of Np or Pu, and it can choose the wrong order, or give one to a crystal that really has none."}, "notes": ["The moments are spins alone, and a site's is that within a sphere whose radius is about 0.4 of its atom's shortest bond.", "A label such as Cl2 counts that element's sites, in the structure's order.", "The values with spin–orbit coupling rest on a further run, with no atom moved and the spins started along c. All the others leave it out. A small change in an actinide's spin doesn't show that the coupling matters little.", "The moments on plutonium are the spins alone, without the orbital moment, which opposes the spin and is usually as large or larger. The real moments on plutonium, and their order, may be quite different, or they may vanish."], "caution": "Some of these results are doubtful; see the notes after them.", "structure": {"cell": {"a": 12.14, "b": 12.727, "c": 13.924}, "sites": [["Cs", "4a", 0, 0, 0.25], ["Pu", "8j", 0.1288, 0.3291, 0], ["Cl", "4d", 0.5, 0, 0], ["Cl", "8j", 0.243, 0.1682, 0], ["Cl", "16k", 0.007, 0.2512, 0.1257], ["Cl", "16k", 0.2448, 0.4105, 0.1286]], "relaxed_in": "r²SCAN+U (U = 1 eV on Pu)", "starting_structure": "a calculated one from the Alexandria database"}, "values": {"magnetic_order": "antiferromagnetic", "kind_of_order_is_decided_in_this_method": true, "net_moment_μB_per_formula_unit": 0.0, "site_moments_μB": {"Pu": [3.28, -3.28], "Cl2": [0.07, -0.07], "Cl3": [0.1, -0.1], "Cl4": [0.09, -0.09]}, "with_spin_orbit": {"sizes_of_spin_moments_μB": {"Pu": 3.05}}, "without_it_on_the_same_k_points": {"sizes_of_spin_moments_μB": {"Pu": 3.28}}, "list_of_orders": [{"order": "the ground state's order (spins opposed in all of the Pu–Pu pairs at 5.36 Å, all at 6.40 Å and none at 7.63 Å)", "energy_meV_per_magnetic_atom": -6.4}, {"order": "spins opposed in all of the Pu–Pu pairs at 5.36 Å, half at 6.40 Å and none at 7.63 Å", "energy_meV_per_magnetic_atom": -6.3}, {"order": "spins opposed in all of the Pu–Pu pairs at 5.36 Å, all at 6.40 Å and all at 7.63 Å", "energy_meV_per_magnetic_atom": -6.1}, {"order": "spins opposed in all of the Pu–Pu pairs at 5.36 Å, none at 6.40 Å and none at 7.63 Å", "energy_meV_per_magnetic_atom": -6.1}, {"order": "parallel spins", "energy_meV_per_magnetic_atom": 0}]}, "ground_state": {"method": "r²SCAN+U", "program": "dft", "energy_above_hull_meV_per_atom": 115}, "notes_on_the_results": {"notes": ["By their coarse meshes of k-points, the list's energies can be several meV off.", "Spins are opposed in all of the Pu–Pu pairs at 5.36 Å and in all at 6.40 Å. The spins form alternating (010) layers, 2.0 to 4.3 Å apart. The pairs that Cl bridges at over 140° are Pu–Cl–Pu at 5.36 Å (180°), all opposed.", "This is the lowest state found from 13 collinear starts. The list's distances and energies, per Pu, are from rougher runs with fewer k-points, on the structure relaxed from parallel spins. With the full k-points, and relaxed only where that promised a gain, this state lies 6.4 meV per Pu below parallel spins. Relaxing this order promised next to no gain, so its structure is the one to which the parallel start relaxed. The list leaves out further states, from −5.9 up.", "The electrons with a U may settle in several states, and this is the lowest that a search found in this cell. A run that starts from free atoms' orbitals, with high parallel spins, ends instead in another insulating state. That lies 21 meV per atom above the lowest state that a search of the orbitals finds, with both on a starting guess that a learned potential had relaxed and DFT hadn't."]}}